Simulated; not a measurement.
{"formula": "MgCu8In3", "space_group": "R3m", "property": "optical response and colour of a metal", "method": {"name": "r²SCAN", "program": "dft", "known_error": "In our tests on 21 metals, its reflectance near 633 nm missed the measured one by 4 percentage points in the median, but by 19 to 28 in copper, TiN and AuAl₂, and in an earlier test by 38 in VN."}, "notes": ["The spectrum is that of independent particles, without local fields or spin–orbit coupling. The free electrons' damping isn't calculated, but taken as 0.1 eV. The transitions between bands are smeared by 0.1 eV, and their lifetimes, which would smooth peaks and dips, are left out.", "A reflectance is a flat surface's at normal incidence, and the colour is that of its mirror reflection in daylight. They and ε are means over polarisations. The film is free-standing and has that mean ε, and the sunlight is AM1.5G. The sphere is far smaller than the wavelength, and a value for a range is a mean over photon energy.", "r²SCAN puts the filled d bands of Cu too high, so any transitions from them begin too low, in a true metal by some tenths of an eV.", "The lowest plasmon is taken as the first energy at which ε₁ rises through zero with an ε₂ under 2, or under 5 if that zero is sharp. The strongest peak of energy loss can lie far higher. Over 8 eV ε₁ often grazes zero, so the plasmon can be many eV wide, and another zero could have counted. Its energy hasn't been tested against measurement."], "structure": {"cell": {"a": 4.954, "c": 24.423}, "sites": [["Mg", "3a", 0, 0, 0], ["Cu", "3a", 0, 0, 0.1865], ["Cu", "3a", 0, 0, 0.6866], ["Cu", "9b", 0.167, 0.833, 0.2705], ["Cu", "9b", 0.1669, 0.8331, 0.7695], ["In", "3a", 0, 0, 0.3719], ["In", "3a", 0, 0, 0.498], ["In", "3a", 0, 0, 0.8773]], "relaxed_in": "r²SCAN", "starting_structure": "a calculated one from the Alexandria database"}, "values": {"unscreened_plasma_energy_of_free_electrons_eV": 6.38, "polarisation_of_plasmon_and_onset": "none, as they are those of the mean ε", "lowest_plasmon_eV": 12.46, "interband_onset_eV": null, "reflectance_percent": {"450 nm": 68, "550 nm": 72, "633 nm": 72, "650 nm": 71}, "permittivity_at_633_nm": {"ε1": -17, "ε2": 33}, "interband_ε2": {"0.5 eV": 81, "0.75 eV": 26, "1 eV": 15, "1.25 eV": 14, "1.5 eV": 19, "2 eV": 29, "3 eV": 9.5, "5 eV": 5.4}, "plasmonic_quality_−ε1/ε2_at_633_nm": 0.54, "colour_CIELAB": {"L*": 88, "a*": -1, "b*": 2, "C*": 3}, "sunlight_absorbed_by_an_opaque_piece_percent": 29, "daylight_through_a_10_nm_film_percent": 16, "width_of_hyperbolic_range_eV": 0.0, "absorption_of_a_small_sphere_in_water_um2_per_um3": {"400 to 700 nm": 13, "700 to 1350 nm": 4.9}, "mean_interband_ε2_from_800_to_2500_nm": 24}, "ground_state": {"method": "r²SCAN", "program": "dft", "energy_above_hull_meV_per_atom": 5, "magnetic_order": "none"}, "notes_on_the_results": {"notes": ["The mean ε₁ first rises through zero at 1.46 eV, but with an ε₂ of 18 that is too damped to count as a plasmon. The lowest zero that is sharp, or has little loss, is the plasmon at 12.46 eV.", "Up to 8 eV, the mean ε₂ of the transitions between bands has a local peak of 43 at 1.8 eV. It is already over 1 at 0.3 eV, the lowest energy that is looked at, so no onset is given. A clear window, in which it stays under 1 just above the plasmon, is looked for only where the plasmon lies under 5 eV.", "Between 0.5 and 5 eV, a small sphere of it in water absorbs with its most prominent peak at 1.40 eV, where its cross-section for each volume is 9.1 μm² per μm³ and ε is −6.2 + 14i for the polarisation that absorbs most. By 5 eV that cross-section has risen further, to 99. The sphere's plasmon needs ε₁ near −3.5 and a small ε₂.", "From 1.72 eV to 1.80 eV, ε₁ is negative for one polarisation and positive for another. But to count as hyperbolic it has to be larger in size than ε₂ in both, and no such range is 0.05 eV wide. Within that stretch it comes nearest at 1.77 eV, where ε is −5.9 + 42i across c and 5.7 + 44i along c."]}, "run_times": {"this_property": ["r²SCAN single point with independent-particle optics (12 atoms, 392 k-points, 156 bands, k·p interpolation between the k-points): 3.5 min on 4 vCPUs (AMD EPYC)."]}}